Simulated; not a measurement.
{"formula": "Ag3AuZn4", "space_group": "I4/mmm", "property": "optical response and colour of a metal", "method": {"name": "r²SCAN", "program": "dft", "known_error": "In our tests on 21 metals, its reflectance near 633 nm missed the measured one by 4 percentage points in the median, but by 19 to 28 in copper, TiN and AuAl₂, and in an earlier test by 38 in VN."}, "notes": ["The spectrum is that of independent particles, without local fields or spin–orbit coupling. The free electrons' damping isn't calculated, but taken as 0.1 eV. The transitions between bands are smeared by 0.1 eV, and their lifetimes, which would smooth peaks and dips, are left out.", "A reflectance is a flat surface's at normal incidence, and the colour is that of its mirror reflection in daylight. They and ε are means over polarisations. The film is free-standing and has that mean ε, and the sunlight is AM1.5G. The sphere is far smaller than the wavelength, and a value for a range is a mean over photon energy. The dip is the lowest clear local minimum from 390 to 750 nm, and its place is only rough.", "r²SCAN puts the filled d bands of Ag too high, so any transitions from them begin too low, in a true metal by some tenths of an eV.", "The lowest plasmon is taken as the first energy at which ε₁ rises through zero with an ε₂ under 2, or under 5 if that zero is sharp. The strongest peak of energy loss can lie far higher. Over 8 eV ε₁ often grazes zero, so the plasmon can be many eV wide, and another zero could have counted. Its energy hasn't been tested against measurement."], "caution": "The crystal's structure or ground state is in some doubt; see the notes after the results.", "structure": {"cell": {"a": 4.27, "c": 13.641}, "sites": [["Ag", "2a", 0, 0, 0], ["Ag", "4e", 0, 0, 0.2475], ["Au", "2b", 0, 0, 0.5], ["Zn", "8g", 0, 0.5, 0.124]], "relaxed_in": "r²SCAN", "starting_structure": "a calculated one from the Alexandria database"}, "values": {"unscreened_plasma_energy_of_free_electrons_eV": 8.93, "least_unscreened_plasma_energy_over_polarisations_eV": 8.83, "polarisation_of_plasmon_and_onset": "none, as they are those of the mean ε", "lowest_plasmon_eV": 10.26, "interband_onset_eV": null, "reflectance_percent": {"450 nm": 61, "550 nm": 70, "633 nm": 76, "650 nm": 78}, "permittivity_at_633_nm": {"ε1": -13, "ε2": 8.9}, "dip_in_reflectance": {"wavelength_nm": 410, "reflectance_percent": 57}, "interband_ε2": {"0.5 eV": 40, "0.75 eV": 10, "1 eV": 4.3, "1.25 eV": 2.3, "1.5 eV": 1.6, "2 eV": 8.0, "3 eV": 8.7, "5 eV": 3.3}, "plasmonic_quality_−ε1/ε2_at_633_nm": 1.5, "colour_CIELAB": {"L*": 87, "a*": 1, "b*": 8, "C*": 8}, "sunlight_absorbed_by_an_opaque_piece_percent": 17, "daylight_through_a_10_nm_film_percent": 35, "width_of_hyperbolic_range_eV": 0.0, "absorption_of_a_small_sphere_in_water_um2_per_um3": {"400 to 700 nm": 22, "700 to 1350 nm": 1.0}, "mean_interband_ε2_from_800_to_2500_nm": 7.9}, "ground_state": {"method": "r²SCAN", "program": "dft", "energy_above_hull_meV_per_atom": 19, "magnetic_order": "none"}, "notes_on_the_results": {"notes": ["The free electrons' plasma energy is 8.93 eV (9.0 across c and 8.8 along c). The mean ε₁ first rises through zero at 7.33 eV, but with an ε₂ of 2.6 that is too damped to count as a plasmon. With such a loss a zero counts only if its width is under a fifth of its energy, and this one's width is 6.51 eV. The lowest zero that is sharp, or has little loss, is the plasmon at 10.26 eV.", "Up to 8 eV, the mean ε₂ of the transitions between bands has a local peak of 8.8 at 3.2 eV. It is already over 1 at 0.3 eV, the lowest energy that is looked at, so no onset is given. A clear window, in which it stays under 1 just above the plasmon, is looked for only where the plasmon lies under 5 eV.", "At 633 nm, depending on the polarisation, it reflects 78% across c and 72% along c, a contrast of 6 points.", "The absorption of a small sphere of it in water has no strong, clear peak between 0.5 and 5 eV, but rises to 148 μm² per μm³ by 5 eV. The sphere's plasmon needs ε₁ near −3.5 and a small ε₂.", "From 7.11 eV to 7.50 eV, ε₁ is negative for one polarisation and positive for another. But to count as hyperbolic it has to be larger in size than ε₂ in both, and no such range is 0.05 eV wide. Within that stretch it comes nearest at 7.39 eV, where ε is 0.16 + 2.6i across c and −0.15 + 2.3i along c.", "The remaining notes are on the crystal's structure and ground state.", "Started from a learned potential's guess instead, DFT relaxes the crystal into another form, with space group I4/mmm and 15.51 Å³ per atom, which is 5 meV per atom lower, and which the energy above the hull doesn't count."]}, "run_times": {"this_property": ["r²SCAN single point with independent-particle optics (8 atoms, 512 k-points, 103 bands, k·p interpolation between the k-points): 86 s on 4 vCPUs (AMD EPYC)."]}}